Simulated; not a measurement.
{"reaction": "VCl3(NCO) → VCl3 + NCO", "what": "Loss of NCO from trichloro(isocyanato)vanadium as a radical, in the gas", "ligands": {"NCO": "isocyanato"}, "about": "Each species is calculated as one uncharged molecule in vacuum, in its lowest form found, whatever its form in a real solid, liquid or vapour. Molecules are chosen to fill series, and some have never been made.", "series": ["Loss of NCO from MCl3(NCO) as a radical, in the gas", "Loss of X from VCl3X as a radical, in the gas"], "method": {"program": "The DFT code, in Gaussian basis sets, with all electrons and scalar relativity (X2C).", "structures": "Shapes, conformers and spins were searched with the learned potential OrbMol-v2. The lowest few of each spin were then relaxed in PBE0-D3(BJ), which also gave the harmonic vibrations. That used x2c-TZVPPall on C and H, and the energies' basis on other atoms.", "energies": "Single points on those structures, each with a search for lower electronic states, in x2c-TZVPPall (quadruple zeta from K on) with added diffuse functions, and with no counterpoise correction. Open shells are unrestricted, and so is a singlet where that lowers it. Each species has the spin that is lowest in ωB97M-V, which is the main method. ωB97M(2) is a double hybrid. Its second-order term can fail badly for a partly filled d shell, above all in the first row.", "CCSD(T)": "On restricted Hartree–Fock orbitals, in x2c-TZVPPall, plus MP2's change on going to x2c-QZVPPall with added diffuse functions. Hf to Hg instead have cc-pwCVTZ-PP and cc-pwCVQZ-PP, with core potentials. The valence is correlated, with any shells just under it, and the rest is frozen. It isn't extrapolated to a complete basis. Where CCSD(T)'s reference wasn't Hartree–Fock's lowest determinant, both runs of MP2 kept that reference, by maximum overlap. ", "thermal_terms": "An ideal gas at 1 bar, of rigid rotors with PBE0-D3(BJ)'s unscaled harmonic vibrations. The entropy of modes under about 100 cm⁻¹ is damped by Grimme's formula. Only one conformer counts, so entropies and free energies of floppy molecules are rough. All the methods share these terms, and the spin–orbit shift.", "charges_and_bond_orders": "Intrinsic charges and spin populations come from the DFT code's own form of intrinsic atomic orbitals, and bond orders are Wiberg–Mayer indices in similar orbitals.", "spin_orbit_coupling": "Only degenerate radicals' first-order lowering is counted, from their PBE0 orbitals, or for a free atom from the DFT code's built-in PBE atom."}, "check_against_measurements": "This reaction counts as unchecked, as the check had too few cases like it. On 30 measured transition metals' bond enthalpies (nearly all to F, Cl or methyl, and none of them to Zr or Hf), ωB97M-V is off by a mean of 18 kJ/mol (4.8%), and passes the marks that were set beforehand.", "check_of_the_search": "Of 139 random reactions that were searched again, with 2.5 times the effort and other random starts, 0 of 263 species and 2 of 32 saddles came out over 4 kJ/mol lower. The largest fall in a barrier was 41 kJ/mol (13%). The reaction enthalpies moved by a mean of 0.1 kJ/mol (0.04%). That leaves out 1 whose repeat hadn't ended.", "doubts": ["Some of these results are doubtful; see the notes after them."], "products_less_reactants": {"enthalpy_at_298_K_kJ_per_mol": {"ωB97M-V": 285.9, "PBE0-D3(BJ)": 308.2, "r²SCAN-D4": 341.1, "ωB97M(2)": 332.1, "CCSD(T)": 318.0}, "agreement": "The 5 values agree on its sign. They span 55 kJ/mol, or 19% of ωB97M-V's.", "its_parts_kJ_per_mol": {"ωB97M-V electronic energy": 295.1, "spin–orbit shift": -1.2, "PBE0-D3(BJ) zero-point energy": -9.8, "heating to 298 K": 1.7}, "PBE0-D3(BJ)_entropy_at_298_K_J_per_mol_K": 158, "ωB97M-V_Gibbs_energy_at_1_bar_kJ_per_mol": {"298 K": 239, "500 K": 205, "700 K": 172}, "D3(BJ)_dispersion's_part_of_PBE0's_value_kJ_per_mol": 9.9}, "the_broken_bond_in_PBE0-D3(BJ)": {"ligand": "NCO", "distances_Å": {"V–N": 1.81}, "bond_order": 0.93, "relaxed_force_constant_N_per_m": 355, "ligand's_intrinsic_charge_e": -0.33, "ligand's_Bader_charge_e": -0.5, "electronic_energy_to_part_the_unrelaxed_fragments_kJ_per_mol": 351, "their_relaxation_afterwards_kJ_per_mol": {"the rest": -32, "the ligand": -2}}, "ceilings_on_the_rate": {"method": "A rough ceiling, as no path was searched: the equilibrium constant, times the rate at which the two products would rejoin if every collision of hard spheres 5 Å across did so, and at most kT/h. A barrier to rejoining, a change of spin or the need to line up makes the real rate lower, perhaps by powers of ten. It's the forward rate alone, in the high-pressure limit, so a small molecule at a reactor's pressure can be far slower, and a surface far faster. The rates aren't checked against measurements, and an error of 10 kJ/mol changes one 8-fold at 300 °C. The methods share their entropies, whose error can be tenfold too, and isn't in the spread.", "200 °C": {"log10_of_the_rate_per_s": {"ωB97M-V": -13.3, "PBE0-D3(BJ)": -15.8, "r²SCAN-D4": -19.4, "ωB97M(2)": -18.4, "CCSD(T)": -16.9}, "spread_across_methods_in_powers_of_ten": 6.1, "in_ωB97M-V": {"set_by": "the products' parting", "ΔH_kJ_per_mol": 285, "log10_of_the_prefactor_of_exp(−ΔH/RT)_per_s": 18.1}}, "300 °C": {"log10_of_the_rate_per_s": {"ωB97M-V": -7.8, "PBE0-D3(BJ)": -9.8, "r²SCAN-D4": -12.8, "ωB97M(2)": -12.0, "CCSD(T)": -10.7}, "spread_across_methods_in_powers_of_ten": 5.0, "in_ωB97M-V": {"set_by": "the products' parting", "ΔH_kJ_per_mol": 284, "log10_of_the_prefactor_of_exp(−ΔH/RT)_per_s": 18.1}}, "400 °C": {"log10_of_the_rate_per_s": {"ωB97M-V": -3.9, "PBE0-D3(BJ)": -5.7, "r²SCAN-D4": -8.2, "ωB97M(2)": -7.5, "CCSD(T)": -6.4}, "spread_across_methods_in_powers_of_ten": 4.3, "in_ωB97M-V": {"set_by": "the products' parting", "ΔH_kJ_per_mol": 283, "log10_of_the_prefactor_of_exp(−ΔH/RT)_per_s": 18.0}}}, "species": [{"species": "VCl3(NCO)", "name": "trichloro(isocyanato)vanadium", "formula": "CCl3NOV", "spin": "doublet", "⟨S²⟩_in_ωB97M-V": 0.76, "starts_relaxed": {"by the learned potential": 24, "by DFT, until clearly higher": 5}, "in_PBE0-D3(BJ)": {"bonds_to_the_centre": [{"ligand": "Cl", "count": 3, "distances_Å": {"V–Cl": 2.13}, "bond_order": 1.03, "relaxed_force_constant_N_per_m": 269, "ligand's_intrinsic_charge_e": -0.31}, {"ligand": "NCO", "count": 1, "distances_Å": {"V–N": 1.81}, "bond_order": 0.93, "relaxed_force_constant_N_per_m": 355, "ligand's_intrinsic_charge_e": -0.33}], "angles_degrees": {"Cl–V–Cl": [108, 110, 111], "Cl–V–N": [106, 110, 113]}, "centre's_charge_e": {"intrinsic": 1.25, "Bader": 1.95}, "centre's_intrinsic_spin_population": 1.01, "dipole_moment_D": 0.17, "highest_filled_level_eV": -7.94, "orbital_gap_eV": 3.19, "zero_point_energy_kJ_per_mol": 46.3, "entropy_at_298_K_J_per_mol_K": 415, "strongest_harmonic_infrared_bands_[cm⁻¹,km/mol]": [[488, 154], [503, 149], [541, 179], [1480, 135], [2344, 2364]], "atoms_Å": "V 0.000 0.000 0.000; Cl -1.969 -0.517 -0.629; Cl -0.133 1.820 1.096; Cl 0.832 -1.528 1.230; O 2.420 -0.241 -3.360; C 1.763 -0.076 -2.419; N 1.089 0.124 -1.440"}}, {"species": "VCl3", "name": "vanadium trichloride", "formula": "Cl3V", "spin": "triplet", "⟨S²⟩_in_ωB97M-V": 2.016, "spins_tried": ["singlet", "triplet"], "electronic_energies_of_other_low_spins_over_this_one_kJ_per_mol": {"broken-symmetry singlet (a mixture of spins, with ⟨S²⟩ = 0.93 in ωB97M-V)": {"ωB97M-V": 37.4, "PBE0-D3(BJ)": 37.2, "r²SCAN-D4": 33.5, "ωB97M(2)": 37.1}}, "starts_relaxed": {"by the learned potential": 22, "by DFT, until clearly higher": 10}, "in_PBE0-D3(BJ)": {"bonds_to_the_centre": [{"ligand": "Cl", "count": 1, "distances_Å": {"V–Cl": 2.143}, "bond_order": 0.99, "relaxed_force_constant_N_per_m": 260, "ligand's_intrinsic_charge_e": -0.38}, {"ligand": "Cl", "count": 2, "distances_Å": {"V–Cl": 2.154}, "bond_order": 0.94, "relaxed_force_constant_N_per_m": 244, "ligand's_intrinsic_charge_e": -0.4}], "angles_degrees": {"Cl–V–Cl": [114, 123]}, "centre's_charge_e": {"intrinsic": 1.19, "Bader": 1.69}, "centre's_intrinsic_spin_population": 2.1, "dipole_moment_D": 0.61, "highest_filled_level_eV": -7.94, "orbital_gap_eV": 3.92, "zero_point_energy_kJ_per_mol": 9.8, "entropy_at_298_K_J_per_mol_K": 342, "strongest_harmonic_infrared_bands_[cm⁻¹,km/mol]": [[457, 253], [515, 155]], "atoms_Å": "V 0.000 0.000 0.000; Cl -0.416 1.037 -1.829; Cl -1.446 -0.212 1.583; Cl 1.902 -0.922 0.418"}}, {"species": "NCO", "name": "the neutral radical of the isocyanato ligand", "formula": "CNO", "smiles": "[N]=C=O", "spin": "doublet", "⟨S²⟩_in_ωB97M-V": 0.764}], "notes_on_the_results": {"doubts": ["ωB97M-V's reaction energy is 32 kJ/mol below CCSD(T)'s 327 (both electronic), so the main value is unsure.", "The DFT code warned of VCl3 in CCSD(T) (reference not lowest), so that method's value is less sure."]}, "run_times": ["search over shapes, conformers and spins, with the learned potential OrbMol-v2, 3 runs (3 to 7 atoms): 10 to 26 s each on 4 vCPUs (AMD EPYC).", "PBE0-D3(BJ) relaxations and vibrations, in the DFT code, 3 runs (3 to 7 atoms): 67 to 2,567 s each on 4 vCPUs (AMD EPYC, Intel Xeon).", "single points in four functionals, with PBE0's charges and bond orders, in the DFT code, 4 runs (3 to 7 atoms): 20 to 366 s each on 4 vCPUs (AMD EPYC).", "CCSD(T) in a triple-zeta basis, and MP2 in a quadruple-zeta one, in the DFT code (7 atoms): 889 s on 16 vCPUs (AMD EPYC).", "CCSD(T) in a triple-zeta basis, and MP2 in a quadruple-zeta one, in the DFT code, 2 runs (4 atoms): 138 to 175 s each on 8 vCPUs (AMD EPYC).", "CCSD(T) in a triple-zeta basis, and MP2 in a quadruple-zeta one, in the DFT code (3 atoms): 20 s on 4 vCPUs (AMD EPYC).", "PBE0-D3(BJ) single points of the two unrelaxed fragments, in the DFT code (4 atoms): 38 s on 4 vCPUs (AMD EPYC)."]}